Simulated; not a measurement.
{"material": "PdS₂ on WSe₂", "family": "stacked monolayers of transition-metal dichalcogenides", "design": {"first": "WSe2", "second": "PdS2"}, "what": "The band offsets of one monolayer on another. The barrier for an electron is the second sheet's conduction edge less the first's, and for a hole the first's valence edge less the second's. Where a sheet's two faces are of different elements, the one named last faces the other sheet. A polar sheet's free structure may be given either way up. No sheet's stability was tested. Structures are Cartesian, in Å.", "method": "Each free sheet is relaxed in r²SCAN+rVV10 within its structure type, after a rough relaxation in PBEsol. Its band edges against the vacuum are HSE06's, with r²SCAN's shift by spin–orbit coupling. A slightly strained common cell, relaxed in r²SCAN+rVV10, adds the dipole that joining makes. It stands for a twisted or incommensurate stack, on which the spacing and binding depend. The sheets' mixing of states and screening of each other are left out, as are excitons, and an alloy is one ordered cell. All is in VASP, without spin polarisation.", "check_against_measurements": {"summary": "Five measured barriers for electrons, all between dichalcogenides of Mo, W or Pt, were missed by 0.07 eV on average, and the difference between two that share a sheet by 0.13 eV, against 0.29 for predicting no change. Three are differences of excitons' energies that neglect their binding, so are probably too small (Baranowski 2017, Catanzaro 2023, Zhao 2024), one is converted from a valence offset (Li 2021, with Goryca 2019's gaps), and the only one from tunnelling spectra was missed by 0.26 eV (Zhang 2025). No polar sheet, no sheet of Zr, Hf or Pd, and no gap or binding energy was checked.", "properties": {"barrier for electrons": {"bar": "missed, with only five measured junctions and four independent changes, where it asks for six of each (their error in a change was 0.13 eV, against 0.29 for predicting none)", "least_change_taken_as_resolved": "0.3 eV"}}, "failed": {"barrier for holes": "an error in a change of 1.12 eV, against a bar of 0.35 and 1.07 for predicting no change, mostly through three doubtful measurements among nine"}}, "first": {"name": "WSe2", "formula": "WSe2", "structure_type": "trigonal prisms, like MoS₂", "edges_against_the_facing_vacuum_eV": {"r2SCAN": {"valence": -5.308, "conduction": -3.622}, "HSE06": {"valence": -5.493, "conduction": -3.472}, "HSE06_with_spin_orbit_shift": {"valence": -5.248, "conduction": -3.527}}, "edges_in_this_cell's_zone": ["K", "K"], "gap_eV": 1.72, "least_direct_gap_eV": 1.72, "vacuum_rise_from_far_to_facing_side_eV": -0.0, "before_relaxing": {"symbols": ["Se", "W", "Se"], "cell": [[3.3667, 0.0, 0.0], [-1.68335, 2.915648, 0.0], [0.0, 0.0, 17.362545]], "positions": [[-0.0, 1.943765, 7.0], [0.0, 0.0, 8.681272], [-0.0, 1.943765, 10.362545]]}, "relaxed": {"symbols": ["Se", "W", "Se"], "cell": [[3.304491, 0.0, 0.0], [-1.652245, 2.861773, 0.0], [0.0, 0.0, 17.333978]], "positions": [[-0.0, 1.907849, 7.0], [-0.0, 0.0, 8.666989], [-0.0, 1.907849, 10.333978]]}}, "second": {"name": "PdS2", "formula": "PdS2", "structure_type": "pentagons, like PdSe₂", "edges_against_the_facing_vacuum_eV": {"r2SCAN": {"valence": -5.717, "conduction": -4.298}, "HSE06": {"valence": -6.219, "conduction": -3.982}, "HSE06_with_spin_orbit_shift": {"valence": -6.212, "conduction": -3.998}}, "edges_in_this_cell's_zone": ["0.41 Å⁻¹ from Γ", "0.81 Å⁻¹ from Γ"], "gap_eV": 2.214, "least_direct_gap_eV": 2.674, "vacuum_rise_from_far_to_facing_side_eV": -0.0, "before_relaxing": {"symbols": ["Pd", "Pd", "S", "S", "S", "S"], "cell": [[5.4168, 0.0, 0.0], [0.0, 5.5388, 0.0], [0.0, 0.0, 15.3176]], "positions": [[0.0, 0.0, 7.6588], [2.7084, 2.7694, 7.6588], [2.112552, -0.636962, 7.0], [-2.112552, 0.636962, 8.3176], [0.595848, 2.132438, 7.0], [-0.595848, -2.132438, 8.3176]]}, "relaxed": {"symbols": ["Pd", "Pd", "S", "S", "S", "S"], "cell": [[5.40475, 0.0, 0.0], [0.0, 5.522563, 0.0], [0.0, 0.0, 15.2937]], "positions": [[0.0, 0.0, 7.64685], [2.702375, 2.761282, 7.64685], [2.150235, 4.914822, 7.0], [3.254515, 0.607741, 8.2937], [0.55214, 2.15354, 7.0], [4.85261, 3.369023, 8.2937]]}}, "alignment": "type II, with electrons in PdS₂ and holes in WSe₂, 1.26 eV apart", "barriers_from_first_into_second_eV": {"electron": -0.461, "hole": 0.955}, "stack": {"principal_strains": [[0.0195, 0.0065], [-0.0064, -0.0184]], "spacing_A": 3.301, "rigid_binding_meV_per_A2": 16.47, "rise_of_second_sheet_by_the_dipole_eV": 0.01, "before_relaxing": {"symbols": ["Se", "W", "Se", "Se", "W", "Se", "Se", "W", "Se", "Se", "W", "Se", "Se", "W", "Se", "Se", "W", "Se", "Se", "W", "Se", "Se", "W", "Se", "Se", "W", "Se", "Se", "W", "Se", "Se", "W", "Se", "Se", "W", "Se", "Se", "W", "Se", "Se", "W", "Se", "Se", "W", "Se", "Pd", "Pd", "S", "S", "S", "S", "Pd", "Pd", "S", "S", "S", "S", "Pd", "Pd", "S", "S", "S", "S", "Pd", "Pd", "S", "S", "S", "S", "Pd", "Pd", "S", "S", "S", "S"], "cell": [[12.027043, 0.0, 0.0], [-0.334021, 12.10245, 0.0], [0.0, 0.0, 21.966678]], "positions": [[4.26891, 9.950903, 7.0], [2.895458, 11.29562, 8.666989], [4.26891, 9.950903, 10.333978], [7.49839, 9.144073, 7.0], [6.124938, 10.48879, 8.666989], [7.49839, 9.144073, 10.333978], [10.72787, 8.337243, 7.0], [9.354418, 9.68196, 8.666989], [10.72787, 8.337243, 10.333978], [1.930306, 7.530413, 7.0], [0.556854, 8.87513, 8.666989], [1.930306, 7.530413, 10.333978], [5.159786, 6.723583, 7.0], [3.786334, 8.0683, 8.666989], [5.159786, 6.723583, 10.333978], [8.389265, 5.916753, 7.0], [7.015813, 7.26147, 8.666989], [8.389265, 5.916753, 10.333978], [11.618745, 5.109923, 7.0], [10.245293, 6.45464, 8.666989], [11.618745, 5.109923, 10.333978], [2.821181, 4.303093, 7.0], [1.447729, 5.64781, 8.666989], [2.821181, 4.303093, 10.333978], [6.050661, 3.496263, 7.0], [4.677209, 4.84098, 8.666989], [6.050661, 3.496263, 10.333978], [9.280141, 2.689433, 7.0], [7.906688, 4.03415, 8.666989], [9.280141, 2.689433, 10.333978], [0.482577, 1.882603, 7.0], [11.136168, 3.22732, 8.666989], [0.482577, 1.882603, 10.333978], [3.712057, 1.075773, 7.0], [2.338604, 2.42049, 8.666989], [3.712057, 1.075773, 10.333978], [6.941536, 0.268943, 7.0], [5.568084, 1.61366, 8.666989], [6.941536, 0.268943, 10.333978], [9.836994, 11.564563, 7.0], [8.797564, 0.80683, 8.666989], [9.836994, 11.564563, 10.333978], [1.039431, 10.757733, 7.0], [0.0, 0.0, 8.666989], [1.039431, 10.757733, 10.333978], [7.259009, 9.85196, 14.319828], [6.156511, 6.221225, 14.319828], [7.631249, 4.580743, 14.966678], [4.681773, 7.861707, 13.672978], [7.764466, 7.716932, 14.966678], [4.548556, 4.725518, 13.672978], [9.798026, 5.01098, 14.319828], [8.695529, 1.380245, 14.319828], [9.836245, 11.842213, 14.966678], [7.22079, 3.020727, 13.672978], [10.303483, 2.875952, 14.966678], [6.753552, 11.986988, 13.672978], [2.514996, 7.43147, 14.319828], [1.412498, 3.800735, 14.319828], [2.887236, 2.160253, 14.966678], [11.964804, 5.441217, 13.672978], [3.020453, 5.296442, 14.966678], [11.831586, 2.305028, 13.672978], [5.054013, 2.59049, 14.319828], [3.617494, 11.062205, 14.319828], [5.092232, 9.421723, 14.966678], [2.476777, 0.600237, 13.672978], [5.55947, 0.455462, 14.966678], [2.009539, 9.566498, 13.672978], [0.31, 0.17, 14.319828], [10.900524, 8.641715, 14.319828], [0.348219, 7.001233, 14.966678], [9.425786, 10.282197, 13.672978], [0.481436, 10.137422, 14.966678], [9.292569, 7.146008, 13.672978]]}, "relaxed": {"symbols": ["Se", "W", "Se", "Se", "W", "Se", "Se", "W", "Se", "Se", "W", "Se", "Se", "W", "Se", "Se", "W", "Se", "Se", "W", "Se", "Se", "W", "Se", "Se", "W", "Se", "Se", "W", "Se", "Se", "W", "Se", "Se", "W", "Se", "Se", "W", "Se", "Se", "W", "Se", "Se", "W", "Se", "Pd", "Pd", "S", "S", "S", "S", "Pd", "Pd", "S", "S", "S", "S", "Pd", "Pd", "S", "S", "S", "S", "Pd", "Pd", "S", "S", "S", "S", "Pd", "Pd", "S", "S", "S", "S"], "cell": [[12.027043, 0.0, 0.0], [-0.334021, 12.10245, 0.0], [0.0, 0.0, 21.983319]], "positions": [[4.269112, 9.948374, 7.011923], [2.895638, 11.300166, 8.662439], [4.269615, 9.953409, 10.321745], [7.501466, 9.142681, 7.012063], [6.124993, 10.490894, 8.660185], [7.498423, 9.144218, 10.323167], [10.729497, 8.33769, 7.012885], [9.354836, 9.6866, 8.667377], [10.732756, 8.335577, 10.319844], [1.931598, 7.529673, 7.012066], [0.558242, 8.878387, 8.665784], [1.931172, 7.524773, 10.320176], [5.160856, 6.723938, 7.009645], [3.785854, 8.071225, 8.66599], [5.161034, 6.714494, 10.309082], [8.389069, 5.916457, 7.008434], [7.016842, 7.26402, 8.662834], [8.385507, 5.906775, 10.314246], [11.617199, 5.10986, 7.005138], [10.241791, 6.45794, 8.66107], [11.613071, 5.096792, 10.297273], [2.818702, 4.302584, 7.003978], [1.445912, 5.648065, 8.659047], [2.814863, 4.297675, 10.315825], [6.05026, 3.499388, 7.001961], [4.67029, 4.84266, 8.656102], [6.042664, 3.495233, 10.30331], [9.279649, 2.690464, 7.001788], [7.905664, 4.034794, 8.658466], [9.283498, 2.686363, 10.316298], [0.486188, 1.881284, 7.000262], [11.133869, 3.224983, 8.651574], [0.492023, 1.877563, 10.298666], [3.711544, 1.070828, 7.000839], [2.342791, 2.423211, 8.653304], [3.725311, 1.079413, 10.30673], [6.942583, 0.264742, 7.0], [5.566462, 1.619219, 8.6449], [6.944019, 0.276765, 10.289188], [9.836145, 11.559941, 7.004058], [8.799419, 0.814511, 8.649899], [9.840009, 11.576479, 10.307376], [1.042543, 10.752875, 7.007581], [0.000315, 0.003858, 8.650078], [1.033894, 10.766147, 10.313246], [7.254715, 9.843112, 14.279824], [6.160757, 6.219543, 14.268795], [7.623642, 4.571406, 14.962475], [4.694968, 7.880378, 13.60372], [7.787506, 7.710703, 14.965326], [4.527144, 4.723671, 13.596124], [9.797268, 5.010787, 14.272597], [8.698276, 1.378872, 14.276116], [9.82688, 11.82794, 14.953907], [7.236698, 3.032238, 13.613508], [10.3221, 2.879701, 14.97748], [6.725701, 11.982017, 13.634358], [2.515753, 7.42745, 14.272461], [1.414842, 3.800666, 14.268649], [2.876475, 2.149198, 14.95732], [-0.045086, 5.467739, 13.624031], [3.047461, 5.29424, 14.959242], [11.791575, 2.312267, 13.606728], [5.053051, 2.586176, 14.270531], [3.619707, 11.063204, 14.270331], [5.079299, 9.409885, 14.965095], [2.478863, 0.611757, 13.610194], [5.573636, 0.457777, 14.980601], [1.987687, 9.562753, 13.605156], [0.303932, 0.168741, 14.268466], [10.90682, 8.640743, 14.279391], [0.344022, 6.995091, 14.983319], [9.430142, 10.284686, 13.614186], [0.506865, 10.140733, 14.961647], [9.270742, 7.148798, 13.605163]]}}, "run_times": ["r²SCAN+rVV10 relaxation of a free sheet in VASP, on 10×10 k-points (3 atoms): 314 s on 16 vCPUs (Intel Xeon).", "r²SCAN and HSE06 bands of a free sheet in VASP, on 18×18 k-points (3 atoms): 209 s on 16 vCPUs (Intel Xeon).", "r²SCAN bands of a free sheet with spin–orbit coupling in VASP, on 36×36 k-points (3 atoms): 575 s on 16 vCPUs (AMD EPYC).", "r²SCAN+rVV10 relaxation of a free sheet in VASP, on 6×6 k-points (6 atoms): 737 s on 16 vCPUs (Intel Xeon).", "r²SCAN and HSE06 bands of a free sheet in VASP, on 10×8 k-points (6 atoms): 448 s on 16 vCPUs (Intel Xeon).", "r²SCAN bands of a free sheet with spin–orbit coupling in VASP, on 20×16 k-points (6 atoms): 824 s on 16 vCPUs (Intel Xeon).", "r²SCAN+rVV10 search for the stack's spacing in VASP, on 2×2 k-points (75 atoms): 1,510 s on 60 vCPUs (Intel Xeon).", "r²SCAN+rVV10 relaxation of the stack in VASP, on 2×2 k-points (75 atoms): 1,587 s on 60 vCPUs (Intel Xeon).", "r²SCAN+rVV10 energy and dipole of the stack in VASP, on 2×2 k-points (75 atoms): 324 s on 60 vCPUs (Intel Xeon).", "r²SCAN+rVV10 energy and dipole of the stack's lower sheet in VASP, on 2×2 k-points (45 atoms): 190 s on 60 vCPUs (AMD EPYC).", "r²SCAN+rVV10 energy and dipole of the stack's upper sheet in VASP, on 2×2 k-points (30 atoms): 251 s on 60 vCPUs (Intel Xeon)."]}